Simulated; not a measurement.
{"formula": "VRuRhGa", "space_group": "P4mm", "property": "plasma frequency and Fermi velocity", "method": {"name": "r²SCAN", "program": "The DFT code and BoltzTraP2 26.3.1", "known_error": "In our tests on 28 metals, its plasma frequencies missed the measured ones by 13% in the median and were mostly too high, most of all in the magnets Fe and FeSn, at 1.7 and 2.6 times the measured."}, "notes": ["BoltzTraP2 interpolated the bands from 816 irreducible k-points. The sums over the Fermi surface are at 300 K, without spin–orbit coupling. The plasma frequency is Drude's, unscreened. All electrons are taken to have one mean free path λ, which isn't calculated. Correlations that make electrons heavier are left out.", "These are the figures of the magnetic order that is given, and can change much with that order.", "The remaining notes are on the crystal's structure and ground state.", "r²SCAN can give a metal moments that are too large, or that the real one lacks, and can choose the wrong order."], "caution": "The crystal's structure or ground state is in some doubt; see the notes after the results.", "values": {"plasma_frequency_eV": 3.27, "rms_fermi_velocity_1e5_m_per_s": 2.99, "resistivity_times_mean_free_path_1e-16_ohm_m2": 15.9, "lowest_plasma_frequency_eV": 1.82, "highest_plasma_frequency_eV": 3.79, "resistivity_times_mean_free_path_along_best_axis_1e-16_ohm_m2": 11.7, "resistivity_times_mean_free_path_along_worst_axis_1e-16_ohm_m2": 58.4, "spin_polarisation_of_current_percent": 29}, "structure": {"cell": {"a": 3.013, "c": 5.955}, "sites": [["V", "1a", 0, 0, 0], ["Ru", "1b", 0.5, 0.5, 0.2386], ["Rh", "1b", 0.5, 0.5, 0.7385], ["Ga", "1a", 0, 0, 0.4924]], "relaxed_in": "r²SCAN", "starting_structure": "a calculated one from the Alexandria database"}, "ground_state": {"method": "r²SCAN", "program": "dft", "energy_above_hull_meV_per_atom": 72, "magnetic_order": "ferromagnetic", "kind_of_order_is_decided_in_this_method": false}, "notes_on_the_results": {"notes": ["The plasma frequency is 3.79 eV in the ab plane and 1.82 along c, with a root mean square of 3.27.", "The resistivity times λ is 11.7 × 10⁻¹⁶ Ω m² in the ab plane and 58.4 along c, with a harmonic mean of 15.9.", "The mean plasma frequency is 2.62 eV for the majority spin and 1.95 eV for the minority spin, which add in squares. In these sums the two spins have 0.58 and 0.04 states per eV and atom, with root-mean-square velocities of 2.48 and 6.76 × 10⁵ m/s. With one relaxation time, the current's spin polarisation is 29%, in favour of the majority spin.", "The remaining notes are on the crystal's structure and ground state.", "The magnetic order is undecided, since the lowest states are too close to rank with confidence."]}, "run_times": {"this_property": ["r²SCAN single point with band energies, 5 runs (4 atoms, 4,096 k-points, spin-polarised): from 12 s (bands at 354 k-points) to 22 s (bands at 320 k-points) on 16 vCPUs (AMD EPYC), summing to 83 s.", "BoltzTraP2, band interpolation and Boltzmann transport, 3 runs (4 atoms, 8 bands): from 10 s (135 irreducible k-points) to 13 s (816 irreducible k-points) on 4 vCPUs (Intel Xeon), summing to 33 s.", "Together these used 24 vCPU-minutes."]}}